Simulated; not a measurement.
{"formula": "Ba3ThTe7", "space_group": "Imm2", "property": "relaxed structure and formation energy", "method": {"name": "r²SCAN+rVV10", "program": "our DFT code"}, "notes": ["A learned potential took the relaxation's first steps, and DFT finished it. No distortion of lower symmetry was looked for, except any that an order of spins or orbitals brings, so the crystal may be unstable against one.", "The values with spin–orbit coupling rest on a further run, with no atom moved. All the others leave it out. In our tests on ThN and ThTe, the coupling raised the formation energy by 0.01 eV per atom in our DFT code, but by 0.06 and 0.03 in VASP.", "The hull is built from a list of measured and predicted phases of these elements, in the same method. Most of those were relaxed by a learned potential and then loosely by DFT, which in a few left the potential's cell as it was.", "In our tests the cohesive energies of Th to Cm missed by up to 1 eV per atom.", "A label such as Ba1 counts that element's sites, in the structure's order.", "The formation energy is relative to bcc Ba, fcc Th and trigonal Te.", "Our list of phases has no other structure of this formula, so none was compared.", "Thorium has no stable isotope, so this crystal is radioactive."], "caution": "Some of these results are doubtful; see the notes after them.", "values": {"formation_energy_eV_per_atom": -1.56, "energy_above_hull_meV_per_atom": 27, "cohesive_energy_eV_per_atom": 4.34, "band_gap_eV": 0.4, "gap_is_direct": true, "least_direct_gap_eV": 0.4, "density_g_per_cm3": 6.05, "volume_Å3_per_atom": 38.37, "magnetic_order": "none", "formation_energy_with_spin_orbit_eV_per_atom": -1.555, "band_gap_with_spin_orbit_eV": 0.33, "least_direct_gap_with_spin_orbit_eV": 0.35, "dimensions_of_bonding": 3, "is_polar": true, "nearest_neighbours_Å": {"Te–Te": 2.76, "Th–Te": 3.16, "Ba–Te": 3.49}, "neighbours": {"Ba1": "9 Te at 3.51 to 3.60 Å", "Ba2": "9 Te at 3.49 to 4.17 Å", "Th": "8 Te at 3.16 to 3.27 Å", "Te1": "2 Th at 3.18 Å (159° apart) and 3 Ba at 3.51 Å", "Te2": "1 Te at 2.77 Å, 1 Th at 3.26 Å and 3 Ba (1 at 3.57 and 2 at 3.60 Å)", "Te3": "1 Th at 3.16 Å and 4 Ba (1 at 3.49, 2 at 3.53 and 1 at 3.55 Å)", "Te4": "1 Te at 2.76 Å, 1 Th at 3.27 Å and 5 Ba (2 at 3.60, 1 at 3.73 and 2 at 4.17 Å)"}, "lowest_mixture_of_other_formulas": [{"formula": "BaThTe4", "space_group": "P2_1", "share_of_atoms": 0.545, "formation_energy_eV_per_atom": -1.489, "structure_is_from": "our own calculations"}, {"formula": "BaTe2", "space_group": "I4/mcm", "share_of_atoms": 0.273, "formation_energy_eV_per_atom": -1.433, "structure_is_from": "the Materials Project"}, {"formula": "BaTe", "space_group": "Fm-3m", "share_of_atoms": 0.182, "formation_energy_eV_per_atom": -2.114, "structure_is_from": "the Materials Project"}], "energy_above_that_mixture_meV_per_atom": 27}, "structure": {"cell": {"a": 6.263, "b": 13.272, "c": 10.156}, "sites": [["Ba", "2a", 0, 0, 0], ["Ba", "4d", 0, 0.2609, 0.2886], ["Th", "2b", 0, 0.5, 0.9027], ["Te", "2a", 0, 0, 0.3457], ["Te", "4c", 0.2785, 0, 0.6935], ["Te", "4d", 0, 0.2639, 0.9449], ["Te", "4d", 0, 0.396, 0.6103]], "relaxed_in": "r²SCAN+rVV10", "before_relaxation": {"source": "a calculated one, made by putting other elements into a structure from the Materials Project or the Crystallography Open Database and relaxing it with the learned potential PET-OMat", "space_group": "Imm2", "cell": {"a": 6.257, "b": 13.386, "c": 10.279}, "sites": [["Ba", "2a", 0, 0, 0], ["Ba", "4d", 0, 0.2655, 0.2885], ["Th", "2b", 0, 0.5, 0.9137], ["Te", "2a", 0, 0, 0.3451], ["Te", "4c", 0.2549, 0, 0.6932], ["Te", "4d", 0, 0.264, 0.9478], ["Te", "4d", 0, 0.3963, 0.6205]]}}, "notes_on_the_results": {"notes": ["With a gap as narrow as this crystal's, r²SCAN+rVV10 can put the wrong valley lowest, as it does in Ge.", "Through its 9 Te, Ba1 shares faces with 6 Ba and 2 Th, edges with 2 Ba, and corners with 4 Ba and 4 Th. Through its 9 Te, Ba2 shares faces with 3 Ba and 3 Th, edges with 7 Ba, and corners with 3 Ba and 1 Th. Through its 8 Te, Th shares faces with 8 Ba, and corners with 6 Ba and 2 Th.", "The relaxed crystal is itself among the listed phases, one built by analogy with a form of Ba₃ThSe₇.", "No moments survive from a start with parallel spins.", "The band gap is direct, at a point near k = (0.5, 0, 0). The conduction bands are as low at the zone-boundary point k = (0.5, 0.5, 0), to within 0.01 eV. Here k is in the reciprocal axes of the conventional cell.", "Spin–orbit coupling changes the gap by at most a third, and on average narrows the direct gaps by under a third of the least one, so the bands are taken not to be inverted by it.", "In r²SCAN+rVV10, a gap as narrow as this crystal's is often half the real one, or less."], "on_the_method": {"known_error": "On compounds with a large volume per atom in our tests, it missed measured formation enthalpies by 0.06 eV per atom and volumes by 1.7% on average. Its competing phases and elements may have used any of our builds. Put on one zero, their energies agreed within 0.13 meV per atom in nine of ten, but about one magnetic run in fifty ended in another state."}}, "run_times": {"relaxation_and_ground_state": ["The learned potential PET-MAD, first guess at the structure, which DFT may not use (11 atoms): 14 s on 4 vCPUs (AMD EPYC).", "Our DFT code, r²SCAN+rVV10 single point, 3 runs (11 atoms): from 18 s (32 k-points) to 26 s (24 k-points, spin-polarised) on 4 vCPUs (Intel Xeon), summing to 69 s.", "Our DFT code, r²SCAN+rVV10 relaxation, 2 runs (11 atoms): 23 s (45 k-points, 7 steps) and 61 s (96 k-points, 4 steps) on 4 vCPUs.", "Our DFT code, r²SCAN+rVV10 single point with band energies, 2 runs (11 atoms, 72 k-points): 41 s (bands at 23 k-points) and 80 s (bands at 72 k-points) on 4 vCPUs (Intel Xeon 6975P-C).", "Our DFT code, r²SCAN+rVV10+SOC single point with band energies (11 atoms, 32 k-points, bands at 10 k-points): 46 s on 4 vCPUs (Intel Xeon 6975P-C).", "Our DFT code, r²SCAN+rVV10+SOC single point with band energies (11 atoms, 32 k-points, with a search for the band edges over many further k-points): 16 s on 16 vCPUs (AMD EPYC).", "Together these used 27 vCPU-minutes."]}}